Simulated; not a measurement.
{"formula": "ScCo4Al", "space_group": "F-43m", "property": "electric field gradients and quadrupole couplings", "method": {"name": "r²SCAN", "program": "dft", "known_error": "In our tests on 74 crystals, none a known magnet or with a U, 83 quadrupole couplings lay typically 10% from the measured ones, but small ones can be far off, and in four salts with nearly degenerate d orbitals Fe's Mössbauer splittings were mostly 1.6 to 3 times too large."}, "notes": ["The gradients are for atoms at rest. Vzz is the tensor's principal value of largest size. A coupling is the size of eQVzz/h, for the isotope's tabulated quadrupole moment Q (Stone, IAEA, INDC(NDS)-0833, 2021).", "The gradients are those of the magnetic state, whose order, uneven filling of the orbitals or slight distortion can give a site a gradient or an asymmetry that the structure's symmetry forbids. Where it makes a site's atoms differ, the largest is given. An NQR line leaves out the hyperfine field of that order, which would split it.", "The remaining notes are on the crystal's structure and ground state.", "r²SCAN puts the magnetic metals Cr, Fe and Co too low in energy beside many of their compounds, so one that has been made can seem unstable, most of all where that element is among its competing phases.", "r²SCAN can give a metal moments that are too large, or that the real one lacks, and can choose the wrong order."], "values": {"sites": {"Sc": {"Vzz_1e21_V_per_m2": 0.0}, "Co": {"Vzz_1e21_V_per_m2": -3.63, "asymmetry": 0.0, "Vzz_axis": "along ⟨111⟩", "isotope": "59Co", "quadrupole_coupling_size_MHz": 36.9, "highest_NQR_line_MHz": 7.9}, "Al": {"Vzz_1e21_V_per_m2": 0.0}}}, "structure": {"cell": {"a": 6.767}, "sites": [["Sc", "4a", 0, 0, 0], ["Co", "16e", 0.625, 0.625, 0.625], ["Al", "4c", 0.25, 0.25, 0.25]], "relaxed_in": "r²SCAN", "starting_structure": "a calculated one from the Alexandria database"}, "ground_state": {"method": "r²SCAN", "program": "dft", "energy_above_hull_meV_per_atom": 53, "magnetic_order": "ferromagnetic"}, "notes_on_the_results": {"notes": ["Among the atoms of Co, Vzz lies along 4 different directions.", "By Löwdin's projections, Co's d orbitals hold 7.78 electrons, and dxy + dx²−y² − (dxz + dyz)/2 − dz² is +0.10, with z along the axis of Vzz. These counts move charge from anions to cations, so they compare only between sites with like neighbours, and to about 0.03 electron. A positive imbalance makes Vzz more positive, but uneven p orbitals, which aren't counted, often outweigh it."]}, "run_times": {"this_property": ["r²SCAN single point with electric field gradients, 2 runs (6 atoms, spin-polarised): 54 s (13×13×13 k-mesh) and 2.3 min (17×17×17 k-mesh) on 4 vCPUs.", "r²SCAN single point (6 atoms, 11×11×11 k-mesh, spin-polarised): 53 s on 4 vCPUs (Intel Xeon).", "Together these used 16 vCPU-minutes."]}}